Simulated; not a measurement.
{"title": "NH₃(g) + H* → NH₂* + H₂(g), at a surface Ga atom on H-covered GaN(0001)", "sort": "exchange with a surface group", "process": "epitaxy on GaN from the vapour, or its doping, pretreatment or contamination", "equation": "NH₃(g) + H* → NH₂* + H₂(g)", "surface": "H-covered GaN(0001): the face that ends in Ga. Three top atoms in four bear H. The site is two neighbouring top atoms (Ga and Ga), which each bear H. The step takes place at the first of those two atoms. In the equation, * marks a group on the surface.", "molecules": ["ammonia"], "series": [{"series": "exchange with a surface group, as the reaction changes (crystal: GaN; face: (0001); cover of the other sites: H; other atom's group: H; at a surface Ga atom, with one top atom in four uncovered)", "what_changes": "the reaction", "here": "NH₃(g) + H* → NH₂* + H₂(g)"}, {"series": "exchange with a surface group, as the crystal changes (reaction: NH₃(g) + H* → NH₂* + H₂(g); face: (0001); cover of the other sites: H; other atom's group: H)", "what_changes": "the crystal", "here": "GaN, at a surface Ga atom, with one top atom in four uncovered"}], "method": {"slab": "The slab has 8 atomic layers, and was built at the bulk's r²SCAN+rVV10 lattice constants. Its lowest two layers are held, as is the underside's ending of H on three dangling bonds in four and BF₃ on the fourth. The top's reconstruction and cover were chosen, and weren't tested against others. For this record DFT relaxed all but the 45 held atoms of the slab's 126 (Ga₄₈B₃N₄₈H₁₈F₉), in a periodic cell of 11.01 by 11.01 Å at 120° (1.05 nm²) that is 25 Å high.", "dft": "Plane-wave PAW DFT in our DFT code, with a cutoff of 570 eV (around which the plane waves fade out), a 2×2 mesh of k-points shifted from Γ by 0.5 and 0.5 of a step, Gaussian smearing of 0.02 eV and a dipole correction. Each gas is one molecule in a box, at the same cutoff. Structures were converged on r²SCAN+rVV10's own forces, to 0.03 eV/Å unless a doubt says otherwise, by our optimiser, in which a learned potential only chooses the next point. Each energy is then a single point with a search for lower electronic states, magnetic ones included. The values in HSE06-D3(BJ), rev-vdW-DF2, RPBE and ωB97M-V are such single points on r²SCAN+rVV10's structures, and not those methods' own minima or saddles. RPBE has no dispersion term, so can put a state that dispersion binds, as it does a large adsorbed molecule, far too high.", "search": "Paths were searched with the potential PET-MAD (PET-MAD-S 1.6, learned from r²SCAN without spin), with D3(BJ) added. From 1 choice of reacting atoms it relaxed 109 poses with the bonds half made, tried to climb from 15 of them to saddles, and drove the bonds from 10 other starts, and found 21 paths, repeats included. 3 of the lowest paths were then tried in DFT. The record gives one that runs downhill from the gas if there is one, and otherwise the lowest, preferring those without side reactions. Each saddle has a negative curvature in DFT, and was followed down on both sides. A lower path, or another reaction altogether, may exist. Any barrier between the gas and the path's start wasn't searched for in DFT.", "zero_point_terms": "They are harmonic, from the vibrations of 9 atoms at and around the reacting bonds, with all the others held. Each is for r²SCAN+rVV10's own states, and needn't suit a method whose value is between others.", "warnings": "The optimiser's points go through the program's interface for dynamics, which can warn of a trajectory's energy whenever the search jumps to an unrelated structure. A real change of electronic state at a given structure shows against its single point, and is then listed as a doubt."}, "known_errors": ["This sort of step hasn't been checked against measurements. Where 17 of our saddles' energies from the gas were set against experiments, mostly for small molecules on silicon and metals, r²SCAN+rVV10 was off by 0.38 eV on average (70% of their mean size), and too low in 16. On the same structures the error was 0.30 eV (55%) in rev-vdW-DF2, 0.28 eV (51%) in RPBE.", "In 94 random steps of this kind, a second search with two to four times the tries found a path more than 0.1 eV lower, or one with no barrier, in 6, where barriers averaged 1.0 eV. Six slower ones hadn't ended, and neither search can find a mechanism that wasn't among its routes.", "On our structures, mostly of non-metals, VASP's single points repeated 133 of r²SCAN+rVV10's barriers to 0.008 eV on average (1% of their mean size), and 159 reaction energies to 0.012 eV (1%). A finer k-mesh moved such values by under 0.01 eV on average (under 1%), and by 0.17 eV at most.", "Energies are electronic ones, extrapolated to no smearing, with no zero-point, thermal or entropy terms and no spin–orbit coupling. They hold for this slab and coverage, and the slab's size wasn't varied for this case."], "reacting_bonds": {"site_and_mechanism": "the molecule's H atom bonds to the surface group's H atom, and the rest of the molecule stays on the surface", "bonds_to_form": ["H128–H125"], "bonds_to_break": ["N127–H128", "Ga6–H125"], "pairs_that_the_search_drew_together": ["N127–Ga6"]}, "outcome": "One saddle was found on the path.", "values": [{"quantity": "barrier", "definition": "The energy of the saddle less that of the path's start.", "eV": {"r²SCAN+rVV10": 1.74, "HSE06-D3(BJ)": 1.8, "rev-vdW-DF2": 1.59, "RPBE": 1.53, "ωB97M-V": 1.77}, "agreement": "The slab's 4 methods with dispersion span 0.21 eV, or 12% of r²SCAN+rVV10's value.", "zero_point_term_to_add_eV": {"r²SCAN+rVV10": -0.19}}, {"quantity": "saddle's energy from the gas", "definition": "The energy of the saddle less that of the reactants apart. It's negative where the saddle lies below the gas's level.", "eV": {"r²SCAN+rVV10": -0.26, "HSE06-D3(BJ)": -0.2, "rev-vdW-DF2": -0.19, "RPBE": 0.31, "ωB97M-V": -0.25}, "agreement": "The slab's 4 methods with dispersion agree on the sign, and span 0.07 eV, or 27% of r²SCAN+rVV10's value. RPBE, without dispersion, has the opposite sign to r²SCAN+rVV10.", "zero_point_term_to_add_eV": {"r²SCAN+rVV10": -0.06}}, {"quantity": "reverse barrier", "definition": "The energy of the saddle less that of the path's end.", "eV": {"r²SCAN+rVV10": 0.41, "HSE06-D3(BJ)": 0.42, "rev-vdW-DF2": 0.39, "RPBE": 0.33, "ωB97M-V": 0.4}, "agreement": "The slab's 4 methods with dispersion span 0.03 eV, or 7% of r²SCAN+rVV10's value.", "zero_point_term_to_add_eV": {"r²SCAN+rVV10": -0.04}}, {"quantity": "adsorption energy", "definition": "The energy of the path's start less that of the reactants apart. It's negative where the gas binds, before it reacts. Only places near the reacting sites were searched.", "eV": {"r²SCAN+rVV10": -2.0, "HSE06-D3(BJ)": -2.0, "rev-vdW-DF2": -1.78, "RPBE": -1.22, "ωB97M-V": -2.02}, "agreement": "The slab's 4 methods with dispersion agree on the sign, and span 0.24 eV, or 12% of r²SCAN+rVV10's value. RPBE, without dispersion, has the same sign as r²SCAN+rVV10.", "zero_point_term_to_add_eV": {"r²SCAN+rVV10": 0.13}}, {"quantity": "reaction energy", "definition": "The energy of the products apart less that of the reactants apart. It's negative where the step releases energy. The surface after was relaxed from this path's end, and may not be in its lowest form.", "eV": {"r²SCAN+rVV10": -0.45, "HSE06-D3(BJ)": -0.39, "rev-vdW-DF2": -0.42, "RPBE": -0.06, "ωB97M-V": -0.4}, "agreement": "The slab's 4 methods with dispersion agree on the sign, and span 0.06 eV, or 13% of r²SCAN+rVV10's value. RPBE, without dispersion, has the same sign as r²SCAN+rVV10.", "zero_point_term_to_add_eV": {"r²SCAN+rVV10": -0.11}}, {"quantity": "reaction energy before anything leaves", "definition": "The energy of the path's end less that of the reactants apart.", "eV": {"r²SCAN+rVV10": -0.67, "HSE06-D3(BJ)": -0.62, "rev-vdW-DF2": -0.58, "RPBE": -0.02, "ωB97M-V": -0.65}, "agreement": "The slab's 4 methods with dispersion agree on the sign, and span 0.09 eV, or 13% of r²SCAN+rVV10's value.", "zero_point_term_to_add_eV": {"r²SCAN+rVV10": -0.03}}, {"quantity": "desorption energy of what leaves", "definition": "The energy of the products apart less that of the path's end. It includes the surface's relaxation afterwards, and no barrier to it was searched for.", "eV": {"r²SCAN+rVV10": 0.22, "HSE06-D3(BJ)": 0.24, "rev-vdW-DF2": 0.16, "RPBE": -0.04, "ωB97M-V": 0.24}, "agreement": "The slab's 4 methods with dispersion agree on the sign, and span 0.08 eV, or 36% of r²SCAN+rVV10's value. RPBE, without dispersion, has the opposite sign to r²SCAN+rVV10.", "zero_point_term_to_add_eV": {"r²SCAN+rVV10": -0.09}}], "rate_constants": {"about": "log₁₀ of rates in s⁻¹ over one saddle at one site, by harmonic transition-state theory. Each takes its method's energies, and r²SCAN+rVV10's quantum vibrations of the atoms that the zero-point terms cover, with those under 50 cm⁻¹ raised to that. The spread is that of the methods with dispersion. It isn't the whole error, since tunnelling, other paths, anharmonic motion and the other atoms' entropy are left out. None is given where a barrier is too low for the theory, or from a molecule that the method binds by under 3kT. They haven't been checked against measurements, and aren't rates of growth or etching.", "tables": [{"of": "From the gas over the saddle. It's for a free site and an ideal gas at 1 Torr, and holds while adsorbed molecules mostly desorb again. None is given where they would mostly fill the site.", "rates": [{"celsius": 700, "log10_per_second": {"r²SCAN+rVV10": null, "HSE06-D3(BJ)": 4.7, "rev-vdW-DF2": 4.6, "RPBE": 2.0, "ωB97M-V": 4.9}}, {"celsius": 900, "log10_per_second": {"r²SCAN+rVV10": 4.9, "HSE06-D3(BJ)": 4.6, "rev-vdW-DF2": 4.6, "RPBE": 2.4, "ωB97M-V": 4.8}, "spread_in_decades": 0.3}, {"celsius": 1100, "log10_per_second": {"r²SCAN+rVV10": 4.8, "HSE06-D3(BJ)": 4.6, "rev-vdW-DF2": 4.6, "RPBE": 2.8, "ωB97M-V": 4.8}, "spread_in_decades": 0.2}]}, {"of": "From the path's start over the saddle. The molecule can desorb instead, so this doesn't rank gases by how readily they react.", "rates": [{"celsius": 700, "log10_per_second": {"r²SCAN+rVV10": 5.5, "HSE06-D3(BJ)": 5.2, "rev-vdW-DF2": 6.3, "RPBE": 6.6, "ωB97M-V": 5.3}, "spread_in_decades": 1.1}, {"celsius": 900, "log10_per_second": {"r²SCAN+rVV10": 7.0, "HSE06-D3(BJ)": 6.7, "rev-vdW-DF2": 7.6, "RPBE": 7.9, "ωB97M-V": 6.8}, "spread_in_decades": 0.9}, {"celsius": 1100, "log10_per_second": {"r²SCAN+rVV10": 8.0, "HSE06-D3(BJ)": 7.8, "rev-vdW-DF2": 8.6, "RPBE": 8.8, "ωB97M-V": 7.9}, "spread_in_decades": 0.8}]}]}, "states": {"about": "All of these are r²SCAN+rVV10's, unless a key names another method. An atom's number is its place in the cell, and a bonded neighbour is any atom within about 1.3 times the sum of the covalent radii, which at a saddle can be a mere contact. Energies count from the surface before the step, with any arriving gas far away. An imaginary wavenumber is from DFT's curvature along a direction that the optimiser's model gave, so its size is a lower limit. Stiff vibrations are the harmonic ones above 1300 cm⁻¹, of the atoms around the reacting bonds alone. A slab's gap and edges are those of the whole thin slab at its k-points, surface states and underside included, so they aren't the material's own. Those points omit Γ, so they can overstate even the slab's gap, and serve only to compare states. Where a molecule has no bound empty level, its LUMO is a state of its box. The dipole is the whole cell's, and is positive where its positive end is on top.", "in_order": [{"state": "the surface before the step", "is": "a minimum", "lengths_Å": {"Ga6–H125": 1.55}, "stiff_vibrations_per_cm": [1991], "bonded_neighbours_Å": {"Ga6": "H125 1.55, N17 1.96, N16 1.98, N20 1.98", "H125": "Ga6 1.55"}, "bader_charges_e": {"Ga6": 1.49, "H125": -0.37}, "gap_eV": {"r²SCAN+rVV10": 3.24, "HSE06-D3(BJ)": 4.14}, "band_edges_from_the_vacuum_eV": {"r²SCAN+rVV10": {"highest_filled": -7.14, "lowest_empty": -3.9}, "HSE06-D3(BJ)": {"highest_filled": -7.67, "lowest_empty": -3.53}}, "dipole_e_Å": 0.63}, {"state": "the arriving gas", "is": "a molecule of NH₃", "lengths_Å": {"N127–H128": 1.01}, "stiff_vibrations_per_cm": [1670, 1670, 3475, 3593, 3595], "bonded_neighbours_Å": {"N127": "H130 1.01, H128 1.01, H129 1.01", "H128": "N127 1.01"}, "bader_charges_e": {"N127": -1.05, "H128": 0.35}, "homo_lumo_gap_eV": {"r²SCAN+rVV10": 6.24, "HSE06-D3(BJ)": 6.76}}, {"state": "the path's start", "is": "a minimum", "energy_eV": -2.0, "lengths_Å": {"H128–H125": 2.29, "N127–H128": 1.02, "Ga6–H125": 1.56, "N127–Ga6": 3.65}, "stiff_vibrations_per_cm": [1623, 1624, 1914, 3396, 3505, 3508], "bonded_neighbours_Å": {"Ga6": "H125 1.56, N17 1.96, N16 1.97, N20 1.98", "H125": "Ga6 1.56", "N127": "H129 1.02, H130 1.02, H128 1.02, Ga1 2.04", "H128": "N127 1.02"}, "bader_charges_e": {"Ga6": 1.5, "H125": -0.41, "N127": -1.18, "H128": 0.44, "sum over the atoms from the gas": 0.14}, "gap_eV": {"r²SCAN+rVV10": 3.29, "HSE06-D3(BJ)": 4.19}, "dipole_e_Å": 1.12, "other_bonds_since_the_reactants": "Ga1–N127 formed"}, {"state": "the saddle", "is": "a saddle", "energy_eV": -0.26, "lengths_Å": {"H128–H125": 0.75, "N127–H128": 2.59, "Ga6–H125": 2.57, "N127–Ga6": 2.87}, "angles_deg": {"N127–H128–H125": 145, "Ga6–H125–H128": 72}, "imaginary_wavenumber_per_cm": 121, "stiff_vibrations_per_cm": [1556, 3477, 3566, 4242], "bonded_neighbours_Å": {"Ga6": "N16 1.88, N17 1.89, N20 1.94", "H125": "H128 0.75", "N127": "H130 1.01, H129 1.02, Ga1 1.89", "H128": "H125 0.75"}, "bader_charges_e": {"Ga6": 1.63, "H125": -0.01, "N127": -1.29, "H128": 0.01}, "gap_eV": {"r²SCAN+rVV10": 3.25, "HSE06-D3(BJ)": 4.15}, "dipole_e_Å": 0.89, "other_bonds_since_the_reactants": "Ga1–N127 formed"}, {"state": "the path's end", "is": "a minimum", "energy_eV": -0.67, "lengths_Å": {"H128–H125": 0.75, "N127–H128": 4.92, "Ga6–H125": 4.15, "N127–Ga6": 2.08}, "stiff_vibrations_per_cm": [1541, 3434, 3524, 4225], "bonded_neighbours_Å": {"Ga6": "N16 1.92, N17 1.93, N20 1.99, N127 2.08", "H125": "H128 0.75", "N127": "H130 1.02, H129 1.02, Ga6 2.08, Ga1 2.09", "H128": "H125 0.75"}, "bader_charges_e": {"Ga6": 1.66, "H125": 0.01, "N127": -1.3, "H128": 0.01}, "gap_eV": {"r²SCAN+rVV10": 3.29, "HSE06-D3(BJ)": 4.18}, "dipole_e_Å": 1.04, "other_bonds_since_the_reactants": "Ga1–N127 formed"}, {"state": "the surface after the step", "is": "a minimum", "lengths_Å": {"N127–Ga6": 2.07}, "stiff_vibrations_per_cm": [1542, 3432, 3525], "bonded_neighbours_Å": {"Ga6": "N16 1.92, N17 1.93, N20 1.99, N127 2.07", "N127": "H130 1.02, H129 1.02, Ga6 2.07, Ga1 2.09"}, "bader_charges_e": {"Ga6": 1.66, "N127": -1.3}, "gap_eV": {"r²SCAN+rVV10": 3.23, "HSE06-D3(BJ)": 4.12}, "band_edges_from_the_vacuum_eV": {"r²SCAN+rVV10": {"highest_filled": -6.6, "lowest_empty": -3.37}, "HSE06-D3(BJ)": {"highest_filled": -7.12, "lowest_empty": -3.0}}, "dipole_e_Å": 0.96, "other_bonds_since_the_reactants": "Ga1–N127 formed"}, {"state": "the leaving gas", "is": "a molecule of H₂", "lengths_Å": {"H128–H125": 0.74}, "stiff_vibrations_per_cm": [4432], "bonded_neighbours_Å": {"H125": "H128 0.74", "H128": "H125 0.74"}, "bader_charges_e": {"H125": 0.0, "H128": 0.0}, "homo_lumo_gap_eV": {"r²SCAN+rVV10": 10.91, "HSE06-D3(BJ)": 11.49}}]}, "structures": {"about": "Positions in Å of the reacting groups and the atoms that hold them, with the vacuum along +z. The slab is periodic in its plane, so two bonded atoms may be printed a cell apart. The minima and saddles are r²SCAN+rVV10's.", "the path's start": "Ga1 3.67 0.00 16.29; Ga6 3.65 3.16 16.49; N16 4.59 1.60 15.75; N17 1.83 3.18 15.76; N20 4.60 4.74 15.77; H125 3.67 3.13 18.05; N127 3.68 0.01 18.33; H128 3.92 0.94 18.67; H129 4.36 -0.66 18.68; H130 2.76 -0.24 18.69", "the saddle": "Ga1 3.65 0.05 16.43; Ga6 3.66 3.07 16.21; N16 4.66 1.58 15.67; N17 1.82 3.16 15.79; N20 4.58 4.73 15.80; H125 3.92 4.10 18.56; N127 3.51 0.92 18.10; H128 3.53 3.46 18.63; H129 4.38 0.95 18.63; H130 2.78 0.60 18.73", "the path's end": "Ga1 3.65 0.16 16.35; Ga6 3.64 2.99 16.36; N16 4.69 1.59 15.58; N17 1.82 3.16 15.77; N20 4.55 4.69 15.86; H125 3.99 6.58 18.42; N127 3.53 1.58 17.88; H128 3.25 6.46 18.41; H129 4.39 1.58 18.42; H130 2.75 1.58 18.53"}, "run_times": ["relaxations with the learned potential PET-MAD and D3(BJ) (126 atoms): 36 s on 8 vCPUs (AMD EPYC).", "search for the step's paths with the learned potential PET-MAD and D3(BJ) (130 atoms): 1,203 s on 16 vCPUs (Intel Xeon).", "r²SCAN+rVV10 relaxation in our DFT code, with the learned potential PET-MAD choosing the steps, 3 runs (126 to 130 atoms): 59 to 138 s each on 16 vCPUs (AMD EPYC).", "r²SCAN+rVV10 single point in our DFT code, with a search for lower electronic states, 6 runs (126 to 130 atoms): 104 to 211 s each on 16 vCPUs (AMD EPYC).", "r²SCAN+rVV10 relaxation of a molecule in our DFT code, with the learned potential PET-MAD choosing the steps, 2 runs (2 to 4 atoms): 22 to 31 s each on 8 vCPUs (AMD EPYC).", "r²SCAN+rVV10 single point of a molecule in our DFT code, with a search for lower electronic states, 2 runs (2 to 4 atoms): 16 to 25 s each on 8 vCPUs (AMD EPYC).", "r²SCAN+rVV10 search for saddles and their ends in our DFT code, with the learned potential PET-MAD choosing the steps (130 atoms): 1,235 s on 16 vCPUs (AMD EPYC).", "rev-vdW-DF2 single point of a molecule in our DFT code, with a search for lower electronic states, 2 runs (2 to 4 atoms): 11 to 15 s each on 8 vCPUs (AMD EPYC).", "RPBE single point of a molecule in our DFT code, with a search for lower electronic states, 2 runs (2 to 4 atoms): 7 to 11 s each on 8 vCPUs (AMD EPYC).", "HSE06-D3(BJ) single point of a molecule in our DFT code, with a search for lower electronic states, 2 runs (2 to 4 atoms): 12 to 16 s each on 8 vCPUs (AMD EPYC).", "ωB97M-V single point of a molecule in our DFT code, with a search for lower electronic states, 2 runs (2 to 4 atoms): 30 to 36 s each on 8 vCPUs (AMD EPYC).", "rev-vdW-DF2 single point in our DFT code, with a search for lower electronic states (126 atoms): 79 s on 16 vCPUs (AMD EPYC).", "RPBE single point in our DFT code, with a search for lower electronic states (126 atoms): 68 s on 16 vCPUs (AMD EPYC).", "HSE06-D3(BJ) single point in our DFT code, with a search for lower electronic states (126 atoms): 36 s on one H200.", "ωB97M-V single point in our DFT code, with a search for lower electronic states (126 atoms): 62 s on one H200.", "rev-vdW-DF2 single points on 4 structures in our DFT code, with a search for lower electronic states (130 atoms): 483 s on 16 vCPUs (AMD EPYC).", "RPBE single points on 4 structures in our DFT code, with a search for lower electronic states (130 atoms): 412 s on 16 vCPUs (AMD EPYC).", "HSE06-D3(BJ) single points on 4 structures in our DFT code, with a search for lower electronic states (130 atoms): 103 s on one H200.", "ωB97M-V single points on 4 structures in our DFT code, with a search for lower electronic states (130 atoms): 237 s on one H200.", "r²SCAN+rVV10 force constants by finite differences in our DFT code, 5 runs (126 to 130 atoms): 464 to 1,216 s each on 16 vCPUs (AMD EPYC).", "r²SCAN+rVV10 force constants by finite differences in our DFT code, 2 runs (2 to 4 atoms): 31 to 49 s each on 8 vCPUs (AMD EPYC)."]}